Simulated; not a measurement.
{"film": "amorphous In–Ga–Zn oxide (In:Ga:Zn = 2:2:1)", "defect": "one added H", "method": "Plane-wave PAW DFT in VASP 6.6.1, with the potentials In_d, Ga_d_GW, Zn, O and H, at 450 eV, in a periodic amorphous cell of about 72 metal atoms, made self-consistent at the one k-point (¼, ¼, ¼). Each run begins with a rough one in PBEsol, which in a charged cell gives a BRMIX warning, as it starts from neutral atoms. Every run is a single point at a structure that r²SCAN relaxed in our DFT code, in a cell that a learned potential had quenched. A defect's structure is a minimum from a search about one site. It needn't be the lowest there, nor its charge the stable one. The cell has one defect for about 100 O, and a uniform background cancels any charge. Its O are matched to the perfect film's by the least movement, which also names any vacant site, and a distance from the defect is from the nearest of that site and its H. The O K edge is the absorption of X-rays by one O's 1s electron, in the dipole approximation, as the mean of three polarisations. The cell is made self-consistent, without spin, with a whole 1s electron or half of one taken from that O and from the cell, in the meta-GGA r²SCAN or LAK. With that density held, the empty levels are found at four special k-points. A line's energy is its level, plus the cost in total energy of the whole hole in the same functional, plus one constant for each method, which puts crystalline ZnO's highest peak at 537.6 eV, the median of seven published spectra, which span 1.1 eV. Lines are Gaussians, 1 eV wide at half height, and there are no vibrations or excitations of a second electron. Everything is for 528 to 548 eV. The edge is where the cross-section first reaches 0.25 Mb, the mean energy is weighted by it, and a peak is a maximum that stands out by 3% of the highest. An initial-state shift is the depth of r²SCAN's 1s level with no hole, less the mean in the perfect cell. For that, the levels of the half of the atoms that lie furthest from the defect are aligned with the perfect cell's. The O is the hydroxyl's, or at a vacancy the one within 4 Å whose level the vacancy changes most, up or down. It's compared with the O at the same site of the perfect film. A film's spectrum would be the mean over all its O. The initial-state shifts aren't corrected for the charged defect's periodic images or background. In, Ga and Zn count as bonded to O within 2.65, 2.35 and 2.5 Å, and to H within 2.45, 2.2 and 2.25, and H to O within 1.3.", "film's_making": "The film is modelled by 8 cubic, periodic and stoichiometric cells of 168 atoms, with no surface and no hydrogen of their own. A learned potential cooled each from a melt, at 10 K/ps from 1,900 to 700 K, at no pressure. r²SCAN relaxed the cells to zero pressure, though a cube keeps a shear stress of about 1 GPa, and aged them: it put a vacancy (neutral, and +2) or a proton at each O, or a hydride beside each metal atom, relaxed, undid that and relaxed again, and kept any form that was over 0.04 eV lower with no O–O or metal–metal bond. A wider search can still find lower ones. A sputtered or ALD film isn't made so, and its structure may differ.", "known_errors": "At three sites in r²SCAN with a whole hole, a 3×3×3 mesh in place of the four k-points changed the cross-section by 1% on average, and moved the edge and peaks by at most 0.1 eV, though a faint peak can come or go. No larger cell was tried, and no second code has repeated a spectrum.", "lab_check": "Six measured peaks of crystalline β-Ga₂O₃, In₂O₃ and Mg(OH)₂ were compared with our nearest ones. On the scale that we had fixed beforehand, from the highest peaks of ZnO and MgO, r²SCAN's with a whole hole were 1.0 eV off on average, or 30% of the peaks' spacing, which misses our bar of 15%. That matched different peaks of MgO, so after seeing the spectra we set the scale here on ZnO alone. On it the miss is 0.5 eV (15%) with a whole hole in either functional, which is no fresh test. Half a hole does as well on the oxides, but gives no separate first peak in the hydroxide. The heights weren't checked, and we found no measured spectrum of a film like these or of a defect.", "series": "O K edges: added H atoms in amorphous In–Ga–Zn oxide (In:Ga:Zn = 2:2:1)", "cell": {"name": "cell 2, site 91", "atoms_with_no_defect": "In28 Ga28 Zn14 O98", "side_Å": 12.9, "film's_density_g/cm³": 5.88}, "charge": "+1", "hydrogen_is": "a hydroxyl", "atoms_within_4_Å_of_the_defect_or_described_below,_by_their_numbers_in_this_cell,_xyz_in_Å": "H 168: 0.00 0.00 0.00; O 87: -0.95 0.07 0.19; O 122: 1.43 1.34 -1.07; Ga 33: -1.19 2.01 0.40; O 76: 0.04 -1.38 -1.96; O 74: 0.70 -0.31 2.28; In 0: -0.90 -1.83 1.66; In 19: -1.71 -0.36 -2.01; In 13: 1.81 -0.44 -2.36; O 91: 2.86 -0.93 -0.62; O 117: -0.03 2.54 1.82; O 73: 0.46 -3.07 0.59; O 108: -2.43 1.52 -1.50; Ga 35: 1.16 1.43 2.70; Zn 66: 3.04 1.48 0.07; Zn 68: -0.04 -3.27 -1.42; O 129: -0.65 3.44 -0.67; Ga 51: 0.97 3.00 -1.73; O 81: -2.84 2.06 1.24; In 20: 2.58 -2.74 0.35; O 148: 2.91 1.44 2.05; O 116: -2.55 -1.04 2.78", "about_this_form": ["The film doesn't go back once this defect is undone, so its changes include a lasting rearrangement."], "O": "atom 87", "is": "a hydroxyl's O", "neighbours_(and_how_many_O_each_metal_has)": "Ga at 1.96 Å (5 O), In at 2.37 Å (5 O), In at 2.40 Å (6 O); H at 0.976 Å", "from_the_defect_Å": 0.98, "in_the_perfect_film": "Ga at 1.87 Å (4 O), In at 2.12 Å (5 O), In at 2.15 Å (5 O)", "moved_from_there_Å": 0.19, "initial-state_shift_in_r²SCAN_eV": 1.25, "of_which_the_change_from_the_perfect_film_eV": 1.43, "absorption_in_the_perfect_film": {"cross-section_in_Mb_at_every_0.5_eV_from_528_eV": {"r²SCAN, whole hole": "0.00 0.00 0.00 0.00 0.00 0.01 0.06 0.20 0.46 0.81 1.06 1.09 0.99 0.80 0.58 0.51 0.55 0.60 0.59 0.53 0.55 0.67 0.71 0.63 0.57 0.55 0.52 0.45 0.39 0.35 0.35 0.37 0.39 0.41 0.43 0.40 0.36 0.37 0.39 0.43 0.45", "r²SCAN, half a hole": "0.00 0.00 0.00 0.00 0.01 0.04 0.12 0.24 0.45 0.68 0.80 0.93 1.18 1.11 0.79 0.69 0.74 0.76 0.65 0.59 0.70 0.78 0.78 0.74 0.73 0.71 0.65 0.57 0.48 0.43 0.42 0.43 0.47 0.51 0.49 0.44 0.42 0.42 0.45 0.47 0.45", "LAK, whole hole": "0.00 0.00 0.00 0.00 0.00 0.01 0.07 0.21 0.48 0.84 1.08 1.07 0.95 0.77 0.57 0.51 0.55 0.58 0.56 0.50 0.52 0.63 0.68 0.61 0.54 0.51 0.48 0.43 0.38 0.35 0.35 0.37 0.38 0.41 0.43 0.40 0.36 0.36 0.39 0.43 0.44"}, "peaks_in_eV_(and_Mb)": {"r²SCAN, whole hole": "533.3 (1.10), 536.7 (0.60), 538.9 (0.71), 544.9 (0.43)", "r²SCAN, half a hole": "534.2 (1.22), 536.3 (0.76), 538.7 (0.79), 544.6 (0.51)", "LAK, whole hole": "533.2 (1.10), 536.6 (0.58), 538.9 (0.68), 545.0 (0.43)"}, "edge_eV": {"r²SCAN, whole hole": 531.62, "r²SCAN, half a hole": 531.54, "LAK, whole hole": 531.59}, "mean_energy_eV": {"r²SCAN, whole hole": 538.54, "r²SCAN, half a hole": 538.71, "LAK, whole hole": 538.51}}, "absorption_with_the_defect": {"cross-section_in_Mb_at_every_0.5_eV_from_528_eV": {"r²SCAN, whole hole": "0.00 0.00 0.00 0.00 0.00 0.00 0.00 0.00 0.00 0.01 0.06 0.22 0.53 0.89 1.06 1.06 1.46 1.92 1.33 0.62 0.51 0.59 0.61 0.57 0.63 0.67 0.54 0.50 0.54 0.53 0.47 0.40 0.37 0.38 0.41 0.46 0.50 0.48 0.41 0.38 0.41", "r²SCAN, half a hole": "0.00 0.00 0.00 0.00 0.00 0.00 0.00 0.00 0.01 0.04 0.11 0.25 0.46 0.65 0.75 0.92 1.07 0.99 1.10 1.17 1.07 1.00 0.87 0.81 0.88 0.78 0.65 0.67 0.72 0.70 0.59 0.49 0.45 0.44 0.49 0.57 0.59 0.55 0.48 0.46 0.51", "LAK, whole hole": "0.00 0.00 0.00 0.00 0.00 0.00 0.00 0.00 0.00 0.01 0.05 0.20 0.50 0.89 1.10 1.14 1.63 1.98 1.18 0.52 0.44 0.52 0.56 0.54 0.59 0.67 0.56 0.48 0.51 0.51 0.46 0.41 0.37 0.37 0.40 0.45 0.49 0.48 0.43 0.38 0.40"}, "peaks_in_eV_(and_Mb)": {"r²SCAN, whole hole": "536.5 (1.92), 540.3 (0.68), 546.0 (0.50)", "r²SCAN, half a hole": "536.0 (1.07), 537.3 (1.18), 540.0 (0.88), 542.1 (0.73), 545.9 (0.59)", "LAK, whole hole": "536.4 (2.01), 540.4 (0.67), 546.2 (0.49)"}, "edge_eV": {"r²SCAN, whole hole": 533.56, "r²SCAN, half a hole": 533.5, "LAK, whole hole": 533.61}, "mean_energy_eV": {"r²SCAN, whole hole": 539.33, "r²SCAN, half a hole": 539.91, "LAK, whole hole": 539.31}}, "change_from_the_perfect_film_eV": {"edge": {"r²SCAN, whole hole": 1.94, "r²SCAN, half a hole": 1.96, "LAK, whole hole": 2.02}, "mean energy": {"r²SCAN, whole hole": 0.79, "r²SCAN, half a hole": 1.2, "LAK, whole hole": 0.79}}, "run_times": ["r²SCAN ground state, with core levels and field gradients, in VASP, 2 runs (168 to 169 atoms): 489 to 610 s each on 16 vCPUs (Intel Xeon).", "r²SCAN single point with a core hole, and its absorption at that density, in VASP, 2 runs (168 to 169 atoms): 1,511 to 4,568 s each on 16 vCPUs (Intel Xeon).", "r²SCAN single point with half a core hole, and its absorption at that density, in VASP, 2 runs (168 to 169 atoms): 1,983 to 2,278 s each on 16 vCPUs (AMD EPYC).", "LAK single point with a core hole, and its absorption at that density, in VASP, 2 runs (168 to 169 atoms): 2,167 to 2,486 s each on 16 vCPUs (AMD EPYC).", "LAK ground state, with core levels and field gradients, in VASP, 2 runs (168 to 169 atoms): 528 to 539 s each on 16 vCPUs (AMD EPYC, Intel Xeon)."]}